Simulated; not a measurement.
{"what": "the F 1s, O 1s, Al 2p and In 3d XPS lines at a defect", "defect": "a vacancy of O", "passivant": "H and F", "place": "0.4 Å into the amorphous Al₂O₃ from interface 2, amorphous InGaZnO₄ over amorphous Al₂O₃", "stack": "amorphous Al₂O₃ on amorphous InGaZnO₄", "series": ["XPS lines: the passivants of one O vacancy (at O214, a vacancy of O) in a stack of amorphous Al₂O₃ on amorphous InGaZnO₄, by the passivant"], "model": "The clean cell has 270 atoms and is 11.0 × 11.0 Å in the plane. It repeats 14 Å of amorphous InGaZnO₄ and 11 Å of amorphous Al₂O₃, with no vacuum. The periodic stack has 14 Å of amorphous InGaZnO₄ and 11 Å of amorphous Al₂O₃, with two abrupt interfaces and no hydrogen. Both glasses were melted and quenched together, with walls to keep their cations from mixing, on the learned potential NEP89, and then annealed on the learned potential PET-MAD, while a restraint kept the layers from polarising along the normal. This one was chosen from 8 that r²SCAN relaxed, by their energies, gaps, built-in fields and odd coordinations. r²SCAN aged it by keeping whichever of 630 local disturbances lowered it, and relaxed its atoms and its period at a fixed area. The disorder of so small a cell leaves a built-in field of about 0.4 V/nm in the amorphous InGaZnO₄, in r²SCAN. It is one model of many possible local structures.", "method": "XPS binding energies by ΔSCF in VASP 6.6.1, with plane waves to 420 eV and PAW potentials, in the screened hybrid HSE06, the meta-GGA r²SCAN and the GGA PBEsol, each self-consistent. A binding energy is the total energy with one core electron taken from one atom, less the ground state's, with the atoms held. The valence electrons relax about the hole. The hole is spherical and has no spin, and the other core electrons are frozen, so there are no multiplets, spin–orbit splittings, satellites or widths. The structures were relaxed beforehand in our DFT code's HSE06. The runs have the one k-point (¼, ¼, ¼). The electron leaves the cell, and the hole's periodic images are removed by this study's own solution of Komsa and Pasquarello's model, with the layers' calculated optical permittivities. That leaves a lone hole at its nearest interface, with the thick layer on each side going on for ever, and with any layer of under 8.5 Å between them as it is. No layer has free carriers. The defect has the lowest form that a search found near its site, from starts that were built by rule or proposed by learned potentials. It's named as it was built, and its bonds show what it became. Only a few of the added and near atoms have a hole. Most near ones were picked for a bond to an added atom or for the largest change of their potential in our DFT code, so they aren't typical. Each charge has the spin that a search for lower electronic states found in our DFT code, and keeps it with the hole. Of the charges that stayed at the defect, those given are up to three that HSE06 has lowest as the Fermi level crosses the upper half of the gap of amorphous InGaZnO₄, with the one at its top, and the neutral one of a bare O vacancy. None under −4 was tried, and those over +4 only for some impurities and added protons. The defect's own images are removed by that model too, with static permittivities, and its cell is lined up with the clean stack at the far atoms. The PAW files are Al_GW, F, Ga_d, H, In_d, O and Zn. VASP's warning from BRMIX comes once, as a charged cell's run starts from neutral atoms' densities, and is harmless there. Where mixing didn't settle, a run went on by direct minimisation, and any error from FEXCP is that first try's.", "known_errors": "Against measurements, this study's HSE06 values (r²SCAN's at metals) were off on average by 0.32 eV (28.4%) in 55 shifts of atoms at interfaces or defects (with the right sign in 50 of the 51 of 0.3 eV or more), 0.33 eV (12.1%) in 16 shifts between layers (with the right sign in 16 of the 16 of 0.3 eV or more) and 0.42 eV (42% of a typical shift of 1 eV) in 38 lines counted from another element's or from a metal's Fermi level. Our marks are 25% with nine right signs in ten for each of the first two groups, and 0.5 eV for the third. By those, the first misses. Without GeO₂'s values, whose miss led us to change Ge's PAW file, the first group was 0.29 eV (26.6%) off, and the first misses. 49 more measured values have no calculated one. A measured peak's assignment to a bonding is itself often inferred, and some were measured on another shell, as Ga's and Ge's 3d. Of the shifts in the first two groups, O's 12 were 0.50 eV (32.1%) off; In's 2 were 0.20 eV (41%) off, too small. As a test of the frozen core, HSE06's shifts between gas molecules were set against all-electron ΔSCF in PySCF: F 1s was, on average over 9 shifts, 0.05 eV (3%) off, mostly too large; O 1s was, on average over 15 shifts, 0.02 eV (1%) off; Al 2p was, on average over 2 shifts, 0.15 eV (12%) off; In 3d was, in one shift, within 0.01 eV (1%). In r²SCAN, a cell of twice the area moved six shifts in three clean stacks by up to 0.04 eV (4% of a shift of 1 eV), and a 4 × 4 mesh of k-points by up to 0.01. A shift between two layers includes this model's interface dipole. Its error can only be judged from the band offsets, which have the functional's own error too. In our DFT code's HSE06 its barrier for holes from amorphous InGaZnO₄ into amorphous Al₂O₃, as a mean over its interfaces, is 1.21 eV (127%) under one laboratory's measurement, and has the opposite sign, so which side's band edge is the higher is probably wrong here. Over this study's defects the size checks average 0.02, 0.03 and 0.07 eV at charges 0, ±1 and ±2 (about 9, 3 and 6% of the initial-state changes), though far-reaching forms have none. At ±3 and ±4, where few have one, the correction for the defect's images averages 0.4 eV (25%). No higher charge has one, so those are the least sure. ", "notes": ["With the defect in charge +2, 17 bonds beyond the defect's own atoms have formed or broken, so the changes include a rearrangement of the stack."], "conventions": "A shift is positive where the binding energy is higher, and counts from a layer's mean line in the clean stack: O 1s and In 3d from that of the amorphous InGaZnO₄ and O 1s and Al 2p from that of the amorphous Al₂O₃. A mean line is that of the layer's regular inner atoms, with their mean initial state and the mean screening of up to three of them. A shift's initial-state part is that of the core's Kohn–Sham level in the ground state, and its final-state part is the rest, which comes from how the hole is screened. Where both layers have an element, each atom's shift counts from the layer in which it lies. No shift between the two layers is given, since this model's interface dipole is probably far from a real stack's. Each binding energy is calculated as a difference from the same line in a gas, and put on an absolute scale by the measured F 1s at 694.23 eV in HF (as given in Huang, J. Chem. Theory Comput., 20, 7990, 2024), O 1s at 539.9 eV in H₂O (as given in Huang, J. Chem. Theory Comput., 20, 7990, 2024) and Al 2p at 79.33 eV in Al(C₅H₇O₂)₃ (as given in Schaaf, Lawrence Berkeley Laboratory preprint LBL-4176, 1975, on an old scale that is probably about 0.2 eV low). A shift uses no measured value. The valence edge of amorphous InGaZnO₄ is its bulk's, at the layer's middle in the clean stack, in each functional's own bands, and a crystal's includes spin–orbit coupling. Its distance from this cell's last filled level is our DFT code's, with r²SCAN's for PBEsol. A measurement from the Fermi level is higher by that level's height over the edge. An IAO charge is an atom's charge in our DFT code's intrinsic atomic orbitals, in HSE06, without the hole. Atoms keep their numbers in the clean stack. A depth counts from the plane that divides two layers, which an interface's own atoms can lie on either side of. Interface 1 is amorphous InGaZnO₄ under amorphous Al₂O₃. Interface 2 is amorphous InGaZnO₄ over amorphous Al₂O₃. Added atoms follow the last. A change is an atom's binding energy with the defect, less its own in the clean stack. Places in Å count from the defect's centre, with z across the layers. In the model of the images the defect is three Gaussian charges of either sign, at that centre and 4 Å above and below it, which add up to its own and are fitted to the far atoms' levels.", "mean_lines_of_the_clean_stack": [{"line": "In 3d", "layer": "amorphous InGaZnO₄", "inner_atoms": 13, "of_which_a_hole_counts_in_the_mean": 3, "shift_eV": "the zero", "In 3d binding energy from the valence edge of amorphous InGaZnO₄, less that of gaseous InCl₃ from the vacuum, eV": {"HSE06": -11.09, "r²SCAN": -10.32, "PBEsol": -10.08}, "standard_deviation_of_their_initial_state_shifts_in_PBEsol_eV": 0.17, "slope_of_the_layer's_initial_state_shifts_along_z_in_PBEsol_eV_per_nm": -0.08, "part of the line that is screening by the other layers, in the continuum model, eV": 0.02}, {"line": "O 1s", "layer": "amorphous InGaZnO₄", "inner_atoms": 45, "of_which_a_hole_counts_in_the_mean": 3, "shift_eV": "the zero", "O 1s binding energy from the valence edge of amorphous InGaZnO₄, eV": {"HSE06": 527.74, "r²SCAN": 528.57, "PBEsol": 528.93}, "standard_deviation_of_their_initial_state_shifts_in_PBEsol_eV": 0.34, "slope_of_the_layer's_initial_state_shifts_along_z_in_PBEsol_eV_per_nm": -0.08, "part of the line that is screening by the other layers, in the continuum model, eV": 0.02}, {"line": "Al 2p", "layer": "amorphous Al₂O₃", "inner_atoms": 25, "of_which_a_hole_counts_in_the_mean": 3, "shift_eV": "the zero", "Al 2p binding energy on a scale that puts the mean O 1s line of the amorphous Al₂O₃ at 531 eV, eV": {"HSE06": 74.56, "r²SCAN": 74.51, "PBEsol": 74.42}, "standard_deviation_of_their_initial_state_shifts_in_PBEsol_eV": 0.38, "slope_of_the_layer's_initial_state_shifts_along_z_in_PBEsol_eV_per_nm": 0.22, "part of the line that is screening by the other layers, in the continuum model, eV": -0.04}, {"line": "O 1s", "layer": "amorphous Al₂O₃", "inner_atoms": 40, "of_which_a_hole_counts_in_the_mean": 3, "shift_eV": "the zero", "standard_deviation_of_their_initial_state_shifts_in_PBEsol_eV": 0.42, "slope_of_the_layer's_initial_state_shifts_along_z_in_PBEsol_eV_per_nm": 0.22, "part of the line that is screening by the other layers, in the continuum model, eV": -0.05}], "the_same_atoms_in_the_clean_stack": [{"atom": "O93", "place": "1.1 Å into the amorphous InGaZnO₄ from interface 2", "bonds_angstrom": {"Ga9": 1.88, "Zn48": 1.988, "In26": 2.132}, "bond_angles_degrees": [98, 119, 132], "iao_charge": -0.95, "O 1s shift, eV": {"HSE06": -0.4, "r²SCAN": -0.37, "PBEsol": -0.37}, "parts_of_PBEsol's_shift_eV": {"initial_state": -0.48, "final_state": 0.11}}, {"atom": "Al177", "place": "1.9 Å into the amorphous Al₂O₃ from interface 2", "bonds_angstrom": {"O222": 1.739, "O194": 1.777, "O214": 1.777, "O267": 1.802}, "iao_charge": 1.36, "Al 2p shift, eV": {"HSE06": 0.05, "r²SCAN": 0.01, "PBEsol": 0.04}, "parts_of_PBEsol's_shift_eV": {"initial_state": 0.06, "final_state": -0.02}}, {"atom": "In28", "place": "1.0 Å into the amorphous InGaZnO₄ from interface 2", "bonds_angstrom": {"O114": 2.046, "O76": 2.145, "O77": 2.152, "O94": 2.194, "O214": 2.208}, "iao_charge": 1.26, "In 3d shift, eV": {"HSE06": 0.68, "r²SCAN": 0.67, "PBEsol": 0.64}, "parts_of_PBEsol's_shift_eV": {"initial_state": 0.55, "final_state": 0.09}}], "with_the_defect": [{"charge": "+2", "net_spin_moment_mu_B": 0, "Fermi levels at which our DFT code's HSE06 has it lowest of the charges that stayed at the defect, in eV over the valence edge of amorphous InGaZnO₄ where that layer comes nearest, in a gap of 2.62 eV": [0.0, 2.62], "place": "0.1 Å into the amorphous Al₂O₃ from interface 2", "new_bonds_angstrom": {"In21–O72": 2.35, "In26–O87": 2.37, "In27–O252": 2.08, "In28–F272": 2.28, "In37–O218": 2.39, "In39–O117": 2.21, "O69–Al148": 1.79, "O86–Al185": 2.17, "O93–H271": 0.96, "O139–Al141": 2.13, "Al162–O239": 2.05, "Al170–O222": 1.98, "Al177–F272": 1.76, "Al187–O249": 1.86}, "broken_bonds_angstrom": {"In22–O65": 3.01, "In27–O69": 2.97, "In37–O100": 3.08, "In39–O72": 3.24, "Zn46–O92": 2.88, "O94–Al148": 2.9, "O97–Al187": 2.84, "Al155–O252": 3.0, "Al165–O222": 2.74}, "atoms_with_a_hole": [{"atom": "F272", "which": "added", "place": "0.4 Å into the amorphous Al₂O₃ from interface 2", "bonds_angstrom": {"Al177": 1.76, "In28": 2.283}, "bond_angles_degrees": [134], "iao_charge": -0.51, "F 1s binding energy on a scale that puts the mean O 1s line of the amorphous Al₂O₃ at 531 eV, eV": {"HSE06": 686.9, "r²SCAN": 686.93, "PBEsol": 686.66}}, {"atom": "O93", "which": "bonded to the added H", "place": "1.0 Å into the amorphous InGaZnO₄ from interface 2", "bonds_angstrom": {"H271": 0.963, "Ga9": 2.17, "Zn48": 2.188, "In26": 2.278}, "iao_charge": -0.81, "O 1s shift, eV": {"HSE06": 2.18, "r²SCAN": 2.17, "PBEsol": 1.96}, "parts_of_PBEsol's_shift_eV": {"initial_state": 1.23, "final_state": 0.73}, "change_eV": {"HSE06": 2.58, "r²SCAN": 2.54, "PBEsol": 2.32}, "parts_of_PBEsol's_change_eV": {"initial_state": 1.71, "final_state": 0.61}}, {"atom": "Al177", "which": "bonded to the added F", "place": "2.0 Å into the amorphous Al₂O₃ from interface 2", "bonds_angstrom": {"O222": 1.695, "O267": 1.747, "F272": 1.76, "O194": 1.779}, "iao_charge": 1.39, "Al 2p shift, eV": {"HSE06": 1.0, "r²SCAN": 0.94, "PBEsol": 0.91}, "parts_of_PBEsol's_shift_eV": {"initial_state": 0.82, "final_state": 0.09}, "change_eV": {"HSE06": 0.95, "r²SCAN": 0.93, "PBEsol": 0.86}, "parts_of_PBEsol's_change_eV": {"initial_state": 0.75, "final_state": 0.11}}, {"atom": "In28", "which": "bonded to the added F", "place": "1.3 Å into the amorphous InGaZnO₄ from interface 2", "bonds_angstrom": {"O114": 2.029, "O94": 2.041, "O77": 2.066, "O76": 2.112, "F272": 2.283}, "iao_charge": 1.27, "In 3d shift, eV": {"HSE06": 1.07, "r²SCAN": 1.04, "PBEsol": 1.01}, "parts_of_PBEsol's_shift_eV": {"initial_state": 0.87, "final_state": 0.14}, "change_eV": {"HSE06": 0.39, "r²SCAN": 0.37, "PBEsol": 0.37}, "parts_of_PBEsol's_change_eV": {"initial_state": 0.32, "final_state": 0.05}}], "near_atoms_angstrom": {"F272": [0.22, 0.54, -0.24], "H271": [-0.86, -0.99, 0.53], "Al177": [-0.26, 0.31, -1.91], "O93": [-0.55, -1.7, 1.09], "In26": [1.55, -0.95, 1.55], "O194": [-1.94, -0.08, -1.48], "In28": [-0.37, 2.0, 1.41], "O69": [2.24, -1.21, -0.5], "O76": [0.07, 0.36, 2.67], "O222": [0.55, -1.09, -2.42], "Al148": [2.76, 0.48, -0.75], "O94": [1.37, 2.66, 0.56], "O114": [-2.09, 2.21, 0.36], "O80": [2.91, 0.56, 1.1], "Al181": [-3.0, 0.97, -0.5], "O267": [-0.54, 1.89, -2.59], "O197": [2.14, 1.48, -2.15], "Zn48": [-1.22, -1.3, 3.14], "Ga9": [-1.29, -3.5, 0.14], "O89": [-2.85, -2.49, -0.41], "O135": [-3.82, -0.02, 0.66]}, "PBEsol's initial-state changes of the near atoms' lines, with no hole, eV": {"Al177 2p": 0.75, "O93 1s": 1.71, "In26 3d": 0.83, "O194 1s": 0.68, "In28 3d": 0.32, "O69 1s": 0.28, "O76 1s": 0.84, "O222 1s": 0.09, "Al148 2p": 0.32, "O94 1s": -0.06, "O114 1s": 0.88, "O80 1s": 0.58, "Al181 2p": 0.68, "O267 1s": 0.67, "O197 1s": 0.87, "Zn48 2p": 0.6, "Ga9 2p": 0.22, "O89 1s": 0.33, "O135 1s": 0.45}}], "agreement_of_the_functionals_on_the_changes": {"margin": 0.1, "all methods": {"on_each_atom's_sign": {"agree": 3, "disagree": 0}, "on_each_pair's_order": {"agree": 3, "disagree": 0}}, "r²SCAN against HSE06": {"on_each_atom's_sign": {"agree": 3, "disagree": 0}, "on_each_pair's_order": {"agree": 3, "disagree": 0}, "mean_difference": -0.0267, "mean_absolute_difference_as_percent_of_the_mean_size": 2.0, "mean_absolute_difference_in_changes_between_atoms_as_percent_of_their_mean_size": 0.9}, "PBEsol against HSE06": {"on_each_atom's_sign": {"agree": 3, "disagree": 0}, "on_each_pair's_order": {"agree": 3, "disagree": 0}, "mean_difference": -0.123, "mean_absolute_difference_as_percent_of_the_mean_size": 9.4, "mean_absolute_difference_in_changes_between_atoms_as_percent_of_their_mean_size": 11.0}}, "median minutes for one hole on 32 CPUs, with each functional starting from the last one's orbitals": {"PBEsol": 6.7, "r²SCAN": 5.7, "HSE06": 58.4}, "run_times": ["single points of the ground state in VASP, in PBEsol, then r²SCAN, then HSE06, 2 runs (270 to 271 atoms): 6,063 to 6,144 s each on 32 vCPUs (AMD EPYC).", "single points with a core hole in VASP, in PBEsol, then r²SCAN, then HSE06, 19 runs (270 to 271 atoms): 3,153 to 8,145 s each on 32 vCPUs (AMD EPYC, Intel Xeon)."]}